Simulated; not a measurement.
{"formula": "La3Ga2Al3", "space_group": "Cmcm", "property": "electric field gradients and quadrupole couplings", "method": {"name": "r²SCAN", "program": "dft", "known_error": "In our tests on 74 crystals, 83 quadrupole couplings of various elements lay typically 10% from the measured ones, and within 25% four times in five, though small ones can be far off."}, "notes": ["The gradients are for atoms at rest. Vzz is the tensor's principal value of largest size. A coupling is the size of eQVzz/h, for the isotope's tabulated quadrupole moment Q (Stone, IAEA, INDC(NDS)-0833, 2021). A site's number counts its element's sites in the structure's order."], "caution": "Some of these results are doubtful; see the notes after them.", "values": {"sites": {"La1": {"Vzz_1e21_V_per_m2": -5.8, "asymmetry": 0.34, "isotope": "139La", "quadrupole_coupling_size_MHz": 28.9, "highest_NQR_line_MHz": 6.12}, "La2": {"Vzz_1e21_V_per_m2": 5.48, "asymmetry": 0.59, "isotope": "139La", "quadrupole_coupling_size_MHz": 27.3, "highest_NQR_line_MHz": 5.63}, "Ga": {"Vzz_1e21_V_per_m2": -2.15, "asymmetry": 0.98, "isotope": "69Ga", "quadrupole_coupling_size_MHz": 8.91, "highest_NQR_line_MHz": 5.12}, "Al1": {"Vzz_1e21_V_per_m2": 1.77, "asymmetry": 0.8, "Vzz_axis": "along a", "isotope": "27Al", "quadrupole_coupling_size_MHz": 6.26, "highest_NQR_line_MHz": 1.71}, "Al2": {"Vzz_1e21_V_per_m2": -0.86, "asymmetry": 0.22, "Vzz_axis": "towards a neighbouring Al", "isotope": "27Al", "quadrupole_coupling_size_MHz": 3.05, "highest_NQR_line_MHz": 0.906}}}, "structure": {"cell": {"a": 4.314, "b": 11.82, "c": 16.337}, "sites": [["La", "4c", 0, 0.0521, 0.25], ["La", "8f", 0, 0.351, 0.0931], ["Ga", "8f", 0, 0.3542, 0.6176], ["Al", "4c", 0, 0.774, 0.25], ["Al", "8f", 0, 0.0748, 0.0554]], "relaxed_in": "r²SCAN", "starting_structure": "a calculated one from the Alexandria database"}, "ground_state": {"method": "r²SCAN", "program": "dft", "energy_above_hull_meV_per_atom": 41, "magnetic_order": "none"}, "notes_on_the_results": {"notes": ["By Löwdin's projections, Al1's p orbital along the axis of Vzz holds 0.73 electrons, and the two across it 0.76 each on average; Al2's p orbital along the axis of Vzz holds 0.76 electrons, and the two across it 0.76 each on average. These counts move charge from anions to cations, so they compare only between sites with like neighbours, and to about 0.03 electron. In our tests an imbalance of under 0.2 electron followed the gradient poorly.", "At La1, La2 and Ga, a coarser mesh of k-points may change the gradient by up to a quarter, or by 0.04 × 10²¹ V/m² where it is small.", "Where the asymmetry is near 1, Vzz's sign and axis say little."]}, "run_times": {"this_property": ["r²SCAN single point with electric field gradients, 2 runs (16 atoms): 14 s (216 k-points) and 22 s (480 k-points) on 16 vCPUs (AMD EPYC).", "r²SCAN single point (16 atoms, 216 k-points): 20 s on 16 vCPUs (AMD EPYC).", "Together these used 15 vCPU-minutes."]}}